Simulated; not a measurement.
{"film": "amorphous In–Sn–Zn oxide (In:Sn:Zn = 4:1:1)", "defect": "one added H", "series": "Added H atoms in amorphous In–Sn–Zn oxide (In:Sn:Zn = 4:1:1), from site to site", "method": "Plane-wave PAW DFT in our DFT code, at the one k-point (¼, ¼, ¼) and at the film's own fixed lattice. r²SCAN found the structures, with the middle of a smooth cutoff at 330 eV in the searches and then at 540 eV. HSE06, DD-PBE0 and HISS are single points at those structures, at 510 eV. DD-PBE0 has 1/ε∞ = 0.248 of exact exchange, by the film's calculated ε∞, and HISS is a double range-separated hybrid. An even number of electrons was relaxed without spin, and then tested for a lower magnetic state in r²SCAN, but in the hybrids only at saddles with a narrow gap. \"HSE06, relaxed\" is no single point, but has each structure converged again in HSE06. At each charge DFT relaxed starting structures about the site, and for a full shell that stayed there a learned potential proposed more. The lowest form at the site was taken, which needn't be the lowest in the cell. Where hops were searched, it then settled, step by step, into any lower minimum that it reaches with its electrons kept, either over less than 0.2 eV or, if that minimum is no hop away, by a way no higher than its lowest hop. Values are for the settled form unless they say otherwise. H was searched throughout one sphere, of radius 3.5 Å about an O, so its forms lie at different places. At +1 it's a hydroxyl. At −1 it was searched as H⁻ on metal, and separately as a hydroxyl beside two electrons that metals trap within 4.2 Å of the H, and a level takes the lower of those in each method unless it says otherwise. That second search mostly began by drawing two metals together as the O between them made way, or by making room for a lone pair on any Sn, Sb or Ge. It had no learned potential, hops or settling, so how fast its form arises is unknown, and charge 0 wasn't started from it. A hop moves an O or H by over 1.5 Å to another site, or changes what an H is bonded to. It keeps any trapped electrons at every minimum and saddle on its way, and in r²SCAN has a barrier back of at least 0.15 eV. Its barrier is r²SCAN's highest saddle over the start, with no zero-point energy or correction for images. Where it has several, those within 0.1 eV of that one were tested too, and some lower ones, as where its prefactor is large. Its rate adds the waiting time over any of them that lengthens the wait by a quarter or more in some method. An untested one may still be the slowest. A rate is along that one way, and counts no time in any minimum but the start. A hop's end may fall further. A single hop may be undone, so these aren't the activation energies of diffusion. Climbing-image nudged elastic bands (NEBs) ran towards the likeliest neighbouring minima. A saddle was sought at each hump, and any that converged was relaxed down both sides, until saddles, or NEBs with no hump, joined the two ends, or a few rounds had run. The lowest hops found are given, with each sort of end in turn. Rates are from harmonic transition-state theory with quantum modes and no thermal expansion, times Skodje and Truhlar's tunnelling factor for a parabolic barrier. A prefactor is one saddle's rate divided by exp(−barrier/kT), so it includes the zero-point energy, which the barrier leaves out. Every method's rate has r²SCAN's prefactor, in which any other mode within 15 cm⁻¹ of zero counts as 15. The modes are the whole cell's, at the lower cutoff. Structures and charges are r²SCAN's. A metal counts as bonded to O and to H within 2.65 and 2.45 Å for In, 2.6 and 2.35 Å for Sn and 2.5 and 2.25 Å for Zn. A bond to O is broken or made if it passes that by 0.15 Å on both sides. Coordinates are in Å from the O, the vacant site, the H or the middle of two H.", "film's_making": "The film is modelled by 6 cubic and periodic cells of 150 atoms, with no surface and no hydrogen of their own. They're fully oxidised (In at +3, Sn at +4, Zn at +2), so no cation dopes them, and they have no carriers. A learned potential cooled each from a melt, at 30 K/ps from 1,900 to 700 K, at no pressure. Its cations began mixed at random, and cells so small can't show whether they would separate. r²SCAN relaxed the cells to zero pressure, though a cube keeps a shear stress, mostly of 1 to 2 GPa, and aged them: it put a vacancy (neutral, and +2) or a proton at each O, or a hydride beside each metal atom, relaxed, undid that and relaxed again, and kept forms that were over 0.04 eV lower with no O–O or metal–metal bond. A wider search can still find lower ones. A sputtered or ALD film isn't made so, and its structure may differ.", "known_errors": "A random sample of defects was repeated, across some tens of amorphous oxides of In or Sn with various other cations. At the same structures, 55 r²SCAN barriers differed in VASP by 0.04 eV (root mean square; 5% of their mean). Against the RPA at the same structures, 227 barriers differed by 14% of their mean in r²SCAN, 8% in HSE06, 7% in DD-PBE0 and 18% in HISS (root mean squares). On average r²SCAN's were 7% lower, and HISS's 7% higher. The following tests are of the same methods in amorphous In–Ga–Zn oxides, and not in this film. At 34 sites r²SCAN's search was repeated with twice the effort and another seed. Of their 50 lowest barriers, 37 stayed within 0.05 eV. The rest moved by a median of 24%, and three several-fold, mostly as the defect began in another form. At the full cutoff and with opposite finite differences, 12 hops' r²SCAN prefactors moved by 0.08 of a decade (root mean square; 20%), but the harmonic approximation itself wasn't tested. Converged again in cells eight times as large, in r²SCAN at the lower cutoff, 61 barriers moved by 0.10 eV (root mean square; 12% of their mean), and most where the defect rearranges the film widely. Nine more had saddles whose filled level lay over r²SCAN's conduction edge or within 0.3 eV of it, and at least four of those ionised. Even with their electrons kept at the defect, the nine fell by 25% on average (17% in HSE06 at those structures), and two by over 75%. ", "lab_check": "Nothing that this method gives for defects in this film has been checked against measurements. Against six measured amorphous oxides with Sn or Mg, HSE06's gaps were on average 31% too narrow, and HISS's and DD-PBE0's 12 and 15% off (root mean squares). What follows is of the same method in oxides of In, Ga and Zn alone. We found no measurement of single hops in a film, or of H⁻'s, so only H⁺'s long-range diffusion was tested. For H⁺ in crystalline In₂O₃, HSE06's diffusivity at 450 °C was 6 times the measured one, within our bar of 30 times, but its activation energy was 44% (0.21 eV) too high, which misses our bar of 25%. In amorphous InGaZnO₄, HSE06's diffusivity (a geometric mean of eight cells) was off from four measured ones by a factor of 12 (from the logarithms' root mean square), within the bar of 30, being about 12 times too low at 100 °C and 19 times too high at 400. Its activation energy was 54% (0.44 eV) over the slope through those four, which misses the bar of 25%, and the other methods' were 46 to 68% over. The search was widened after the first comparison, in which HSE06 had a factor of 14 and 61%. The four are from one study, by way of a later paper's figure, of films rich in H whose ratio we took to be 1:1:1, and don't lie on one line: deuterium's slope up to 200 °C is 0.89 eV, and H's from 300 °C is 1.29. In crystalline ZnO, where we set no bar as measured slopes disagree, HSE06's diffusivity at 300 °C was about 85 times two measured ones, which traps may lower. Models of films' anneals and transistors' drift that were built on like calculations have missed their tests against measurements.", "cell": {"atoms": "In40 Sn10 Zn10 O90", "side_Å": 12.47, "film's_density_g/cm³": 6.72}, "site": "cell 2, site 80, an O that was chosen at random, apart from its cell's others, but its defect then led to a lower form of the cell, in which it needn't be a typical one", "charges": [{"charge": "+1", "start": {"hydrogen_is": "a hydroxyl", "hydrogen": [{"nearest_O_Å": 0.991, "next_O_Å": 1.66, "between_those_O_Å": 2.64, "nearest_O's_metals": "In at 2.10 Å (6 O), In at 2.20 Å (6 O)", "Bader_charge_e": 0.6}]}, "search": "13 relaxations at neighbouring places, 34 NEBs and 52 saddles", "hops": [{"hop": "the proton moves to another O", "saddles_on_the_way": 1, "H_moves_Å": [1.21], "film's_change": {"furthest_move": "O by 0.41 Å", "bonds_made": "1 In–O"}, "saddle": {"its_unstable_mode_moves_most": "H", "hydrogen": [{"nearest_O_Å": 1.074, "next_O_Å": 1.42, "between_those_O_Å": 2.44, "nearest_O's_metals": "In at 2.14 Å (5 O), In at 2.19 Å (6 O), Sn at 2.25 Å (6 O)", "Bader_charge_e": 0.61}], "atoms_within_3.5_Å_of_the_moving_H_xyz": "H 0.00 0.00 0.00; O -0.70 0.48 -0.66; O 1.21 -0.69 0.30; In 0.03 -1.17 -1.89; In 0.32 2.36 -0.74; In 1.25 -0.04 2.27; O 0.80 2.24 1.42; O 1.97 -0.18 -2.29; In 3.05 0.13 -0.48; Sn -2.95 0.62 -0.73; O -1.73 -2.29 1.20; O 0.43 -3.00 -0.88; O -0.64 0.31 3.13; O -2.62 -1.21 -1.45; O -2.47 2.32 0.26; O 2.46 2.27 -0.74; Zn -2.14 -0.81 2.58", "imaginary_wavenumber_cm⁻¹": 233}, "end": {"hydrogen_is": "a hydroxyl", "hydrogen": [{"nearest_O_Å": 0.97, "next_O_Å": 2.51, "between_those_O_Å": 2.94, "nearest_O's_metals": "In at 2.17 Å (5 O), In at 2.18 Å (5 O), Sn at 2.36 Å (6 O)", "Bader_charge_e": 0.58}]}, "end_over_the_start_eV": {"r²SCAN": 0.21, "HSE06": 0.26, "DD-PBE0": 0.26, "HISS": 0.29, "HSE06, relaxed": 0.24}, "barrier_eV": {"r²SCAN": 0.36, "HSE06": 0.4, "DD-PBE0": 0.4, "HISS": 0.45, "HSE06, relaxed": 0.4}, "barrier's_range_across_methods": {"eV": 0.09, "percent_of_their_mean": 24}, "zero-point_change_eV": -0.09, "rates": {"100 °C": {"prefactor_THz": 97.0, "log10_of_the_rate_per_second": {"r²SCAN": 9.1, "HSE06": 8.6, "DD-PBE0": 8.6, "HISS": 7.9, "HSE06, relaxed": 8.6}, "range_in_decades": 1.3, "H's_rate_over_D's": 2.0}, "250 °C": {"prefactor_THz": 51.0, "log10_of_the_rate_per_second": {"r²SCAN": 10.2, "HSE06": 9.9, "DD-PBE0": 9.9, "HISS": 9.3, "HSE06, relaxed": 9.9}, "range_in_decades": 0.9, "H's_rate_over_D's": 1.7}, "400 °C": {"prefactor_THz": 36.0, "log10_of_the_rate_per_second": {"r²SCAN": 10.9, "HSE06": 10.6, "DD-PBE0": 10.6, "HISS": 10.2, "HSE06, relaxed": 10.6}, "range_in_decades": 0.7, "H's_rate_over_D's": 1.5}}}, {"hop": "the proton moves to another O", "saddles_on_the_way": 4, "H_moves_Å": [3.23], "film's_change": {"furthest_move": "O by 1.01 Å", "move_over_0.5_Å": "3 O", "bonds_broken": "2 In–O and 1 Zn–O", "bonds_made": "1 In–O"}, "saddle": {"its_unstable_mode_moves_most": "H", "hydrogen": [{"nearest_O_Å": 1.124, "next_O_Å": 1.31, "between_those_O_Å": 2.36, "nearest_O's_metals": "In at 2.13 Å (5 O), In at 2.22 Å (6 O), In at 2.31 Å (5 O)", "Bader_charge_e": 0.6}], "atoms_within_3.5_Å_of_the_moving_H_xyz": "H 0.00 0.00 0.00; O -0.75 -0.70 -0.47; O 0.50 1.19 0.19; In 0.07 0.68 -2.01; In -2.10 0.25 0.88; In 0.89 1.13 2.29; O 0.81 -1.03 2.55; O -1.21 1.00 2.65; In -0.18 -2.63 1.62; O 0.87 -1.30 -2.70; In -0.55 -2.55 -1.84; O -2.29 -1.89 1.34; In -0.20 3.25 0.05; O 2.00 1.12 -2.33; O -2.29 2.47 0.12; O -0.69 2.69 -2.05", "imaginary_wavenumber_cm⁻¹": 645}, "end": {"hydrogen_is": "a hydroxyl", "hydrogen": [{"nearest_O_Å": 0.986, "next_O_Å": 1.67, "between_those_O_Å": 2.56, "nearest_O's_metals": "In at 2.16 Å (6 O), In at 2.26 Å (6 O), In at 2.49 Å (6 O)", "Bader_charge_e": 0.59}]}, "end_over_the_start_eV": {"r²SCAN": 0.26, "HSE06": 0.35, "DD-PBE0": 0.34, "HISS": 0.43, "HSE06, relaxed": 0.29}, "barrier_eV": {"r²SCAN": 0.6, "HSE06": 0.69, "DD-PBE0": 0.69, "HISS": 0.83, "HSE06, relaxed": 0.67}, "barrier's_range_across_methods": {"eV": 0.23, "percent_of_their_mean": 33}, "zero-point_change_eV": -0.15, "other_saddles_that_slow_it": [{"over_r²SCAN's_highest_eV": {"r²SCAN": -0.21, "HSE06": -0.2, "DD-PBE0": -0.2, "HISS": -0.22}, "imaginary_wavenumber_cm⁻¹": 78, "zero-point_change_eV": -0.05, "prefactor_THz": {"100 °C": 77.0, "250 °C": 73.0, "400 °C": 73.0}}, {"over_r²SCAN's_highest_eV": {"r²SCAN": -0.25, "HSE06": -0.27, "DD-PBE0": -0.27, "HISS": -0.35}, "imaginary_wavenumber_cm⁻¹": 103, "zero-point_change_eV": -0.03, "prefactor_THz": {"100 °C": 8.5, "250 °C": 8.6, "400 °C": 9.0}}, {"over_r²SCAN's_highest_eV": {"r²SCAN": -0.26, "HSE06": -0.22, "DD-PBE0": -0.23, "HISS": -0.23}, "imaginary_wavenumber_cm⁻¹": 61, "zero-point_change_eV": -0.05, "prefactor_THz": {"100 °C": 81.0, "250 °C": 75.0, "400 °C": 75.0}}], "rates": {"100 °C": {"prefactor_THz": 6500.0, "log10_of_the_rate_per_second": {"r²SCAN": 7.5, "HSE06": 6.3, "DD-PBE0": 6.3, "HISS": 4.6, "HSE06, relaxed": 6.6}, "range_in_decades": 3.0, "H's_rate_over_D's": 2.5}, "250 °C": {"prefactor_THz": 2300.0, "log10_of_the_rate_per_second": {"r²SCAN": 9.2, "HSE06": 8.3, "DD-PBE0": 8.3, "HISS": 7.2, "HSE06, relaxed": 8.5}, "range_in_decades": 2.0, "H's_rate_over_D's": 1.5}, "400 °C": {"prefactor_THz": 1400.0, "log10_of_the_rate_per_second": {"r²SCAN": 10.0, "HSE06": 9.4, "DD-PBE0": 9.4, "HISS": 8.6, "HSE06, relaxed": 9.6}, "range_in_decades": 1.4, "H's_rate_over_D's": 1.3}}, "notes": ["Its prefactor is unusually large, as the modes are much softer at the saddle. The harmonic rate may be too high.", "Its rates, and H's over D's (in r²SCAN), count the other saddles given too, while the barrier and the prefactor beside them are those of r²SCAN's highest alone. A height over it is from single points at both saddles, as the search left them, with spin tested only at a narrow gap. Relaxed HSE06 takes HSE06's."]}, {"hop": "the proton moves to another O", "saddles_on_the_way": 1, "H_moves_Å": [3.65], "film's_change": {"furthest_move": "In by 0.82 Å", "move_over_0.5_Å": "1 In and 1 O", "bonds_broken": "1 In–O", "bonds_made": "3 In–O and 1 Zn–O"}, "saddle": {"its_unstable_mode_moves_most": "H", "hydrogen": [{"nearest_O_Å": 0.966, "next_O_Å": 2.08, "between_those_O_Å": 2.77, "nearest_O's_metals": "Zn at 2.04 Å (4 O), In at 2.16 Å (6 O), In at 2.31 Å (5 O)", "Bader_charge_e": 0.56}], "atoms_within_3.5_Å_of_the_moving_H_xyz": "H 0.00 0.00 0.00; O -0.96 -0.10 -0.06; O 1.02 1.32 1.25; In 2.24 -0.38 0.40; O 1.36 -1.68 -1.01; In -1.25 1.76 -1.13; In -1.15 -0.68 2.17; Zn -1.50 -1.37 -1.56; O 1.56 -1.36 2.07; O 0.81 2.56 -1.43; O 0.51 0.22 -3.25; O -0.81 -2.67 1.85; O 3.08 1.12 -0.70; O -2.18 0.23 -2.55", "imaginary_wavenumber_cm⁻¹": 436}, "end": {"hydrogen_is": "a hydroxyl", "hydrogen": [{"nearest_O_Å": 1.003, "next_O_Å": 1.64, "between_those_O_Å": 2.64, "nearest_O's_metals": "Zn at 2.05 Å (4 O), In at 2.16 Å (6 O), In at 2.29 Å (6 O)", "Bader_charge_e": 0.61}]}, "end_over_the_start_eV": {"r²SCAN": 0.4, "HSE06": 0.55, "DD-PBE0": 0.55, "HISS": 0.7, "HSE06, relaxed": 0.5}, "barrier_eV": {"r²SCAN": 0.75, "HSE06": 0.84, "DD-PBE0": 0.84, "HISS": 0.96, "HSE06, relaxed": 0.85}, "barrier's_range_across_methods": {"eV": 0.21, "percent_of_their_mean": 24}, "zero-point_change_eV": -0.04, "rates": {"100 °C": {"prefactor_THz": 12.0, "log10_of_the_rate_per_second": {"r²SCAN": 2.9, "HSE06": 1.7, "DD-PBE0": 1.7, "HISS": 0.1, "HSE06, relaxed": 1.7}, "range_in_decades": 2.8, "H's_rate_over_D's": 1.4}, "250 °C": {"prefactor_THz": 11.0, "log10_of_the_rate_per_second": {"r²SCAN": 5.8, "HSE06": 4.9, "DD-PBE0": 4.9, "HISS": 3.8, "HSE06, relaxed": 4.9}, "range_in_decades": 2.0, "H's_rate_over_D's": 1.3}, "400 °C": {"prefactor_THz": 10.0, "log10_of_the_rate_per_second": {"r²SCAN": 7.4, "HSE06": 6.7, "DD-PBE0": 6.7, "HISS": 5.8, "HSE06, relaxed": 6.7}, "range_in_decades": 1.5, "H's_rate_over_D's": 1.3}}}]}, {"charge": "−1", "start": {"hydrogen_is": "H on metal", "hydrogen": [{"nearest_O_Å": 2.564, "its_metals": "In at 1.86 Å (5 O), In at 2.03 Å (6 O)", "Bader_charge_e": -0.45}]}, "search": "40 relaxations at neighbouring places, 13 NEBs and 20 saddles", "ionising": "It can give electrons to the conduction band, as it becomes a hydroxyl. In r²SCAN the lowest such way found has its top 0.79 eV over the start. That is only an upper bound, and has no rate, since the band lies well over its true edge at this k-point. That way is lower than any hop that was found at this charge, so in r²SCAN it would probably ionise first.", "hops": [{"hop": "H moves among the metals", "saddles_on_the_way": 2, "H_moves_Å": [2.89], "film's_change": {"furthest_move": "O by 2.01 Å", "move_over_0.5_Å": "2 O and 1 In", "bonds_broken": "5 In–O", "bonds_made": "3 In–O"}, "saddle": {"its_unstable_mode_moves_most": "O", "hydrogen": [{"nearest_O_Å": 2.416, "its_metals": "In at 2.01 Å (5 O), In at 2.02 Å (4 O)", "Bader_charge_e": -0.46}], "moving_O's_metals": "In at 2.07 Å (6 O), In at 2.07 Å (5 O)", "atoms_within_3.5_Å_of_the_moving_O_xyz": "O 0.00 0.00 0.00; In 1.90 -0.63 -0.52; In -1.72 -0.93 0.68; H -0.46 -2.42 -0.94; In 0.95 2.46 -0.35; O -2.56 1.02 0.41; O 2.04 1.27 -1.59; In -0.77 -1.36 -2.64; O 1.37 -1.35 -2.60; O -1.54 0.58 -2.81; O 2.05 2.16 1.36; In -2.24 2.01 -1.43; O -0.91 3.21 -0.44; O 3.00 -0.80 1.36; O 2.08 -2.73 -0.30; O -1.73 -1.09 2.83", "imaginary_wavenumber_cm⁻¹": 142}, "end": {"hydrogen_is": "H on metal", "hydrogen": [{"nearest_O_Å": 2.521, "its_metals": "In at 1.85 Å (4 O), In at 1.94 Å (4 O)", "Bader_charge_e": -0.44}]}, "end_over_the_start_eV": {"r²SCAN": 0.75, "HSE06": 0.68, "DD-PBE0": 0.68, "HISS": 0.69}, "barrier_eV": {"r²SCAN": 1.05, "HSE06": 1.05, "DD-PBE0": 1.05, "HISS": 1.12}, "barrier's_range_across_methods": {"eV": 0.07, "percent_of_their_mean": 7}, "zero-point_change_eV": -0.04, "rates": {"100 °C": {"prefactor_THz": 32.0, "log10_of_the_rate_per_second": {"r²SCAN": -0.7, "HSE06": -0.7, "DD-PBE0": -0.7, "HISS": -1.6}, "range_in_decades": 1.0, "H's_rate_over_D's": 1.3}, "250 °C": {"prefactor_THz": 27.0, "log10_of_the_rate_per_second": {"r²SCAN": 3.3, "HSE06": 3.3, "DD-PBE0": 3.3, "HISS": 2.6}, "range_in_decades": 0.7, "H's_rate_over_D's": 1.2}, "400 °C": {"prefactor_THz": 25.0, "log10_of_the_rate_per_second": {"r²SCAN": 5.5, "HSE06": 5.5, "DD-PBE0": 5.5, "HISS": 5.0}, "range_in_decades": 0.5, "H's_rate_over_D's": 1.1}}, "notes": ["At the end, relaxing in HSE06 led to another structure, with a move of 0.9 Å, so that has no value."]}, {"hop": "H moves among the metals", "saddles_on_the_way": 2, "H_moves_Å": [3.25], "film's_change": {"furthest_move": "O by 2.70 Å", "move_over_0.5_Å": "5 O and 2 In", "bonds_broken": "5 In–O", "bonds_made": "6 In–O"}, "saddle": {"its_unstable_mode_moves_most": "H", "hydrogen": [{"nearest_O_Å": 2.347, "its_metals": "In at 1.84 Å (5 O), In at 2.09 Å (6 O)", "Bader_charge_e": -0.45}], "atoms_within_3.5_Å_of_the_moving_H_xyz": "H 0.00 0.00 0.00; In -1.63 -0.53 -0.68; In 1.89 0.71 0.52; O 1.53 0.95 -1.51; O 1.21 -0.86 1.96; O -2.18 1.17 0.43; O -1.02 -2.37 0.32; In 1.17 -2.39 0.44; O 2.69 -1.21 -0.42; O -1.33 0.47 -2.63; In -1.02 2.88 0.25; O 1.12 2.95 0.28; In 0.00 0.55 3.17; In 2.08 -0.86 -2.45; In 0.36 1.95 -2.85", "imaginary_wavenumber_cm⁻¹": 62}, "end": {"hydrogen_is": "H on metal", "hydrogen": [{"nearest_O_Å": 2.337, "its_metals": "In at 1.96 Å (6 O), In at 2.00 Å (5 O), In at 2.12 Å (6 O)", "Bader_charge_e": -0.49}]}, "end_over_the_start_eV": {"r²SCAN": 0.39, "HSE06": 0.36, "DD-PBE0": 0.37, "HISS": 0.38}, "barrier_eV": {"r²SCAN": 1.35, "HSE06": 1.31, "DD-PBE0": 1.31, "HISS": 1.32}, "barrier's_range_across_methods": {"eV": 0.04, "percent_of_their_mean": 3}, "zero-point_change_eV": 0.01, "rates": {"100 °C": {"prefactor_THz": 0.8, "log10_of_the_rate_per_second": {"r²SCAN": -6.3, "HSE06": -5.8, "DD-PBE0": -5.8, "HISS": -5.9}, "range_in_decades": 0.6, "H's_rate_over_D's": 1.1}, "250 °C": {"prefactor_THz": 0.87, "log10_of_the_rate_per_second": {"r²SCAN": -1.1, "HSE06": -0.7, "DD-PBE0": -0.7, "HISS": -0.8}, "range_in_decades": 0.4, "H's_rate_over_D's": 1.1}, "400 °C": {"prefactor_THz": 0.9, "log10_of_the_rate_per_second": {"r²SCAN": 1.8, "HSE06": 2.2, "DD-PBE0": 2.1, "HISS": 2.1}, "range_in_decades": 0.3, "H's_rate_over_D's": 1.1}}}], "notes": ["At the start, relaxing in HSE06 led to another structure, with a move of 0.6 Å, so that has no value."]}], "note_on_the_runs": "A run of rough relaxations has up to four, with the time of all and the steps of the longest.", "run_times": ["rough r²SCAN relaxations of a search, in our DFT code, 31 runs (151 atoms): 107 to 1,285 s each on 4 vCPUs (AMD EPYC, AMD EPYC 9755, Intel Xeon).", "rough r²SCAN bands, with their saddles and descents, in our DFT code, 94 runs (151 atoms): 191 to 6,889 s each on 4 vCPUs (AMD EPYC, AMD EPYC 9755, Intel Xeon).", "r²SCAN saddle search and single point, in our DFT code, 6 runs (151 atoms): 222 to 497 s each on 8 vCPUs (AMD EPYC, Intel Xeon, Intel Xeon 6975P-C).", "single points in HSE06, DD-PBE0, HISS, with the search for lower states, in our DFT code, 10 runs (151 atoms): 36 to 62 s each on one H100.", "HSE06 saddle search and single point, in our DFT code, 5 runs (151 atoms): 27 to 38 s each on one H100.", "r²SCAN relaxation and single point, in our DFT code, 5 runs (151 atoms): 224 to 422 s each on 8 vCPUs (Intel Xeon).", "HSE06 relaxation and single point, in our DFT code, 5 runs (151 atoms): 22 to 38 s each on one H100.", "the whole cell's rough r²SCAN force constants, by finite differences, in our DFT code, 10 runs (151 atoms): 146 to 196 s each on one H100.", "single points in r²SCAN, HSE06, DD-PBE0, HISS, with the search for lower states, in our DFT code, 4 runs (151 atoms): 38 to 58 s each on one H100."]}